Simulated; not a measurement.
{"series": "Knocking Ga, kicked with one shared ligand, off a rearranged form of amorphous InGaZnO₄ with OH, along the normal, after a modification (8 in the cell, or 6.9 per nm²)", "what_changes": "the modifier, and with it the site", "about": "These values are gathered from the members' own records, and the series may have further members that aren't given here. A pair of members is compared in the methods that have both. The methods disagree on it if two put it in opposite orders, each by more than any stated margin, and it's otherwise too close to tell if one is within that margin. Signs are counted likewise. A percentage is null where the mean size is within the margin. Agreement between methods doesn't show that they're right.", "quantities": [{"quantity": "the frozen removal energy, in eV", "methods_and_checks": ["In VASP, on few k-points. The energy to take the kicked atoms far away with every atom frozen, theirs and the slab's, as single points on the r²SCAN structure. The slab and the free atoms are each neutral, and each the lowest that a few starting spins led to. The other methods start from r²SCAN's electronic states, and only rVV10 has long-range dispersion. Nothing relaxes, so it's more than a desorption energy. It can't be measured."], "members": [{"member": "OH replaced by Br: GaBr from atom 72, with 4 bonds to In and O", "note": "Its own record lists doubts.", "r²SCAN": 8.5, "r²SCAN+rVV10": 8.94, "PBEsol": 8.23, "RPBE": 6.47, "HSE06": 8.52}, {"member": "OH replaced by Cl: GaCl from atom 75, with 5 bonds to Cl, O and Zn", "note": "Its own record lists doubts.", "r²SCAN": 7.55, "r²SCAN+rVV10": 7.97, "PBEsol": 7.4, "RPBE": 5.56, "HSE06": 7.4}, {"member": "OH replaced by F: GaF from atom 87, with 5 bonds to F, In and O", "r²SCAN": 9.38, "r²SCAN+rVV10": 9.67, "PBEsol": 9.05, "RPBE": 7.24, "HSE06": 9.38}], "agreement": {"margin": 0.1, "all methods": {"on_each_member's_sign": {"agree": 3, "disagree": 0}, "on_each_pair's_order": {"agree": 3, "disagree": 0}}, "r²SCAN+rVV10 against r²SCAN": {"on_each_member's_sign": {"agree": 3, "disagree": 0}, "on_each_pair's_order": {"agree": 3, "disagree": 0}, "mean_difference": 0.383, "mean_absolute_difference_as_percent_of_the_mean_size": 4.5, "mean_absolute_difference_in_changes_between_members_as_percent_of_their_mean_size": 8.2}, "PBEsol against r²SCAN": {"on_each_member's_sign": {"agree": 3, "disagree": 0}, "on_each_pair's_order": {"agree": 3, "disagree": 0}, "mean_difference": -0.25, "mean_absolute_difference_as_percent_of_the_mean_size": 2.9, "mean_absolute_difference_in_changes_between_members_as_percent_of_their_mean_size": 9.8}, "RPBE against r²SCAN": {"on_each_member's_sign": {"agree": 3, "disagree": 0}, "on_each_pair's_order": {"agree": 3, "disagree": 0}, "mean_difference": -2.05, "mean_absolute_difference_as_percent_of_the_mean_size": 24.2, "mean_absolute_difference_in_changes_between_members_as_percent_of_their_mean_size": 8.2}, "HSE06 against r²SCAN": {"on_each_member's_sign": {"agree": 3, "disagree": 0}, "on_each_pair's_order": {"agree": 3, "disagree": 0}, "mean_difference": -0.0433, "mean_absolute_difference_as_percent_of_the_mean_size": 0.7, "mean_absolute_difference_in_changes_between_members_as_percent_of_their_mean_size": 9.3}}}]}